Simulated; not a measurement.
{"formula": "Sr2ZnO3", "space_group": "C2/c", "property": "lattice thermal conductivity", "of": {"temperature_K": 300}, "method": {"name": "the phonons' Boltzmann equation with three-phonon, four-phonon and isotope scattering, and wave-like tunnelling between branches, on forces from r²SCAN", "program": "The DFT code, phono3py 4.13 and FourPhonon 1.3, with our own scripts for the force constants", "known_error": "In our test of r²SCAN near 300 K on 7 crystals with such strongly damped phonons, it was typically a factor of 1.4 from the measured value, and mostly too low."}, "notes": ["The crystal is taken as perfectly ordered, and any mixing of its elements on one kind of site, as in a solid solution, would usually lower the conductivity, and greatly if their masses differ widely.", "The conductivity is a mean over directions, for the perfect lattice as it is at 0 K, whether or not that survives to this temperature.", "The force constants were fitted to the forces in 70 randomly displaced supercells, with Born charges found by perturbation theory with r²SCAN.", "The strongest bonds set the cubic forces' share, which says little of a loosely held atom.", "The carriers' medians are weighted by the heat that each mode carries, and that of the free path needn't be the product of the other two. These medians follow whichever modes still carry the heat, so more scattering can raise them.", "Branches are counted from the lowest at each wavevector.", "The phonons' mesh has 270 wavevectors, and a listed mode's share of the heat is that of all its equivalent wavevectors together. The modes nearest Γ also stand for the longer waves that the mesh misses, so their shares, and those of the lowest frequencies, depend on the mesh.", "Tunnelling between branches is in the conductivity, and is left out of the shares of the heat and of the medians.", "An element's sites are numbered in the order in which the structure lists them.", "Wavevectors q are in the reciprocal axes of the conventional cell.", "The remaining notes are on the crystal's structure and ground state.", "The gap in r²SCAN is typically 20 to 30% too narrow, by our tests."], "caution": "Some of these results are doubtful; see the notes after them.", "structure": {"cell": {"a": 5.593, "b": 10.889, "c": 11.909, "beta": 93.98}, "sites": [["Sr", "8f", 0.2325, 0.1045, 0.4255], ["Sr", "8f", 0.231, 0.2086, 0.8482], ["Zn", "8f", 0.2214, 0.4952, 0.3384], ["O", "4e", 0, 0.6065, 0.25], ["O", "4e", 0, 0.9872, 0.25], ["O", "8f", 0.1754, 0.3208, 0.3695], ["O", "8f", 0.2224, 0.0998, 0.0282]], "relaxed_in": "r²SCAN", "starting_structure": "a calculated one from the Alexandria database"}, "values": {"conductivity_W_per_m_K": 2.0, "conductivity_by_axis_W_per_m_K": {"a": 1.7, "b": 2.2, "c": 2.2}, "isotopically_pure_conductivity_W_per_m_K": 2.0, "conductivity_in_100_nm_grains_W_per_m_K": 1.7, "conductivity_by_axis_within_one_100_nm_grain_W_per_m_K": {"a": 1.4, "b": 1.8, "c": 1.9}, "frequency_below_which_heat_is_carried_in_100_nm_grains_cm-1": {"50%": 61, "90%": 196}, "percent_of_heat_by_the_lowest_three_branches_in_100_nm_grains": 53, "lattice_thermal_diffusivity_mm2_per_s": 0.86, "isochoric_heat_capacity_MJ_per_m3_K": 2.37, "heat_carriers": {"median_free_path_nm": 17, "median_speed_km_per_s": 2.9, "median_lifetime_ps": 5.4, "percent_of_heat_capacity_that_carries_half_the_heat": 0.48}, "frequency_below_which_heat_is_carried_cm-1": {"50%": 50, "90%": 159}, "percent_of_heat_by_frequency_cm-1": {"0 to 50": 50, "50 to 100": 30, "100 to 150": 9, "150 to 200": 3, "200 to 250": 2, "250 to 300": 1, "over 300": 4}, "percent_of_heat_by_branch": {"1": 17, "2": 26, "3": 18, "4": 10, "5": 6, "6": 2, "7 to 72": 22}, "modes_that_carry_the_most_heat": [{"branch": 3, "at": "q = (0, 1/5, 0)", "equivalent_wavevectors": 2, "frequency_cm-1": 38, "speed_km_per_s": 6.0, "lifetime_ps": 23, "percent_of_heat": 6.7}, {"branch": 2, "at": "q = (1/9, 0, 0)", "equivalent_wavevectors": 2, "frequency_cm-1": 21, "speed_km_per_s": 3.9, "lifetime_ps": 31, "percent_of_heat": 4.2}, {"branch": 3, "at": "q = (1/9, 0, 0)", "equivalent_wavevectors": 2, "frequency_cm-1": 28, "speed_km_per_s": 4.4, "lifetime_ps": 21, "percent_of_heat": 3.7}, {"branch": 2, "at": "q = (0, 1/5, 0)", "equivalent_wavevectors": 2, "frequency_cm-1": 20, "speed_km_per_s": 3.3, "lifetime_ps": 33, "percent_of_heat": 2.8}, {"branch": 2, "at": "q = (0, 1/5, 1/3)", "equivalent_wavevectors": 4, "frequency_cm-1": 38, "speed_km_per_s": 3.3, "lifetime_ps": 12, "percent_of_heat": 2.8}, {"branch": 4, "at": "q = (0, 0, 1/3)", "equivalent_wavevectors": 2, "frequency_cm-1": 54, "speed_km_per_s": 5.6, "lifetime_ps": 5.6, "percent_of_heat": 2.4}, {"branch": 3, "at": "q = (1/9, 1/5, 0)", "equivalent_wavevectors": 4, "frequency_cm-1": 46, "speed_km_per_s": 5.1, "lifetime_ps": 6.1, "percent_of_heat": 2.4}, {"branch": 2, "at": "q = (1/9, 1/5, 0)", "equivalent_wavevectors": 4, "frequency_cm-1": 29, "speed_km_per_s": 3.2, "lifetime_ps": 14, "percent_of_heat": 2.2}], "heat_capacity_weighted_anharmonic_linewidth_percent_of_frequency": 4.3, "cubic_forces_at_classical_thermal_displacements_percent_of_harmonic": 20, "four_phonon_percent_of_heat_carrying_phonons_scattering": 12, "tunnelling_percent_of_conductivity": 25}, "ground_state": {"method": "r²SCAN", "program": "dft", "energy_above_hull_meV_per_atom": 10, "magnetic_order": "none"}, "notes_on_the_results": {"notes": ["The conductivity would be 11% higher without four-phonon scattering, and unchanged in the relaxation-time approximation.", "Our own correction for the longest sound waves, which phono3py's mesh samples poorly, gives 13% of the conductivity.", "The grains' walls are taken to scatter every phonon. The conductivity in grains includes 0.52 W/(m K) of tunnelling, which was calculated again with the walls' scattering added to the modes' widths. The values by axis within one grain include tunnelling.", "Tunnelling isn't calculated again for the mean values without four-phonon scattering and with one isotope of each element, but is held at 0.52 W/(m K).", "By the fitted force constants, the lowest optical mode at Γ is 60 cm⁻¹, moving the atoms mostly along a, with 58% of its kinetic energy on Sr (37% on Sr1 and 21% on Sr2), 29% on Zn and 13% on O; and the lowest mode of the waves that double the cell, at q = (0, 0, 1/2), is 41 cm⁻¹, moving the atoms mostly along a, with 61% of its kinetic energy on Sr (33% on Sr1 and 28% on Sr2), 25% on Zn and 14% on O. A mode can be low because its atoms are heavy, so these shares needn't show which atom is held most loosely.", "At 300 K its phonons are strongly damped. Heat then also shifts their frequencies, which is left out, and can change the value by a third or more.", "A separate calculation of its harmonic spectrum, by frozen waves, found no imaginary mode at its own wavevectors."]}, "run_times": {"this_property": ["Drawing of randomly displaced supercells: 2 s on 4 vCPUs (AMD EPYC).", "r²SCAN single point, 68 runs: from 10 s (72 atoms, 4 k-points) to 37 s (120 atoms, 6 k-points) on 16 vCPUs (AMD EPYC), summing to 17 min.", "r²SCAN single point, 6 runs (72 atoms): from 20 s (2 k-points) to 30 s (3 k-points) on 4 vCPUs (AMD EPYC), summing to 2.5 min.", "r²SCAN DFPT permittivity and Born charges with their ground state (24 atoms, 30 k-points, further k-points of its own for the field's response): 40 s on 16 vCPUs (AMD EPYC).", "phono3py and FourPhonon, phonon Boltzmann transport with three-phonon scattering and randomly sampled four-phonon processes, after a fit of force constants to given forces (24 atoms, 270 three-phonon q-points): 9.3 min on 16 vCPUs (AMD EPYC).", "Together these used 7.4 vCPU-hours."]}}